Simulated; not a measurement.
{"formula": "La2Rh5Ga2Sn", "space_group": "P4/mbm", "property": "optical response and colour of a metal", "method": {"name": "r²SCAN", "program": "dft", "known_error": "In our tests on 21 metals, its reflectance near 633 nm missed the measured one by 4 percentage points in the median, but by 19 to 28 in copper, TiN and AuAl₂, and in an earlier test by 38 in VN."}, "notes": ["The spectrum is that of independent particles, without local fields or spin–orbit coupling. The free electrons' damping isn't calculated, but taken as 0.1 eV. The transitions between bands are smeared by 0.1 eV, and their lifetimes, which would smooth peaks and dips, are left out.", "A reflectance is a flat surface's at normal incidence, and the colour is that of its mirror reflection in daylight. They and ε are means over polarisations. The film is free-standing and has that mean ε, and the sunlight is AM1.5G. The sphere is far smaller than the wavelength, and a value for a range is a mean over photon energy. The dip is the lowest clear local minimum from 390 to 750 nm, and its place is only rough.", "r²SCAN misplaces the f levels of La, so the transitions from or to them are unreliable.", "The lowest plasmon is taken as the first energy at which ε₁ rises through zero with an ε₂ under 2, or under 5 if that zero is sharp. The strongest peak of energy loss can lie far higher. Over 8 eV ε₁ often grazes zero, so the plasmon can be many eV wide, and another zero could have counted. Its energy hasn't been tested against measurement."], "values": {"unscreened_plasma_energy_of_free_electrons_eV": 3.21, "least_unscreened_plasma_energy_over_polarisations_eV": 2.33, "polarisation_of_plasmon_and_onset": "along c", "lowest_plasmon_eV": 12.17, "interband_onset_eV": null, "reflectance_percent": {"450 nm": 42, "550 nm": 52, "633 nm": 54, "650 nm": 53}, "permittivity_at_633_nm": {"ε1": 2.4, "ε2": 22}, "dip_in_reflectance": {"wavelength_nm": 460, "reflectance_percent": 42}, "interband_ε2": {"0.5 eV": 52, "0.75 eV": 38, "1 eV": 33, "1.25 eV": 20, "1.5 eV": 19, "2 eV": 21, "3 eV": 13, "5 eV": 11}, "colour_CIELAB": {"L*": 76, "a*": 0, "b*": 9, "C*": 9}, "sunlight_absorbed_by_an_opaque_piece_percent": 47, "daylight_through_a_10_nm_film_percent": 26, "width_of_hyperbolic_range_eV": 0.0, "absorption_of_a_small_sphere_in_water_um2_per_um3": {"400 to 700 nm": 15, "700 to 1350 nm": 5.5}, "mean_interband_ε2_from_800_to_2500_nm": 31}, "structure": {"cell": {"a": 10.021, "c": 3.604}, "sites": [["La", "4g", 0.1767, 0.6767, 0], ["Rh", "2c", 0, 0.5, 0.5], ["Rh", "8j", 0.0677, 0.2113, 0.5], ["Ga", "4g", 0.3796, 0.8796, 0], ["Sn", "2a", 0, 0, 0]], "relaxed_in": "r²SCAN", "starting_structure": "a calculated one from the Alexandria database"}, "ground_state": {"method": "r²SCAN", "program": "dft", "energy_above_hull_meV_per_atom": 52, "magnetic_order": "none"}, "notes_on_the_results": {"notes": ["The free electrons' plasma energy is 3.21 eV (2.3 across c and 4.5 along c). The plasmon is given for light polarised along c, where the crystal conducts best. That polarisation's ε₁ first rises through zero at 0.67 eV, but with an ε₂ of 40 that is too damped to count as a plasmon. The lowest zero that is sharp, or has little loss, is the plasmon at 12.17 eV.", "For light polarised along c, the ε₂ of the transitions between bands is already over 1 at 0.3 eV, the lowest energy that is looked at, so no onset is given. A clear window, in which it stays under 1 just above the plasmon, is looked for only where the plasmon lies under 5 eV.", "The absorption of a small sphere of it in water has no strong, clear peak between 0.5 and 5 eV, but rises to 51 μm² per μm³ by 5 eV. The sphere's plasmon needs ε₁ near −3.5 and a small ε₂.", "From 1.04 eV to 1.56 eV, ε₁ is negative for one polarisation and positive for another, and that is the widest of several such stretches. But to count as hyperbolic it has to be larger in size than ε₂ in both, and no such range is 0.05 eV wide. Within that stretch it comes nearest at 1.30 eV, where ε is 8.5 + 19i across c and −10 + 23i along c."]}, "run_times": {"this_property": ["r²SCAN single point with independent-particle optics (20 atoms, 162 k-points, 355 bands, k·p interpolation between the k-points): 8.4 min on 4 vCPUs (Intel Xeon)."]}}